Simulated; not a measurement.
{"formula": "Sr3Al2NpO9", "space_group": "P-3m1", "property": "band gap", "method": {"name": "HSE06, without phonons or spin–orbit coupling", "program": "dft", "known_error": "We have no test on such magnets, and in our tests on four magnetic dioxides of actinides HSE06 missed the measured gap by 0.3 eV on average."}, "notes": ["Whether the gap is direct is judged in the zone of the magnetic cell, which is twice as large as the crystal's primitive cell and folds its bands.", "Spin–orbit coupling, which is left out, splits a partly filled f shell, and may change this gap markedly.", "The remaining notes are on the crystal's structure and ground state.", "A partly filled 5f shell has several states in r²SCAN, and a calculation can end in one that is up to 0.1 eV per atom above the lowest, with another gap and another ranking of the magnetic orders.", "The ground state's moments on neptunium are the spins alone, without the orbital moments that spin–orbit coupling brings. The real moments on neptunium, and their order, may be quite different, or they may vanish.", "r²SCAN puts the filled 5f levels of neptunium too high and the empty ones too low, so the real gap may be much wider than r²SCAN's, as it was by 1.5 to 2 eV in our tests of three dioxides.", "r²SCAN can choose the wrong magnetic order, or give one to a crystal that really has none."], "values": {"band_gap_eV": 3.2, "gap_type": "indirect, but nearly direct", "least_direct_gap_eV": 3.21, "band_gap_with_spin_orbit_eV": null}, "structure": {"cell": {"a": 5.526, "c": 6.896}, "sites": [["Sr", "1a", 0, 0, 0], ["Sr", "2d", "1/3", "2/3", 0.3018], ["Al", "2d", "1/3", "2/3", 0.8567], ["Np", "1b", 0, 0, 0.5], ["O", "3e", 0.5, 0, 0], ["O", "6i", 0.1725, 0.8275, 0.6759]], "relaxed_in": "r²SCAN", "starting_structure": "a calculated one from the Alexandria database"}, "ground_state": {"method": "r²SCAN", "program": "dft", "energy_above_hull_meV_per_atom": 39, "band_gap_eV": 2.1, "band_gap_with_spin_orbit_eV": 1.83, "magnetic_order": "antiferromagnetic"}, "notes_on_the_results": {"notes": ["HSE06 with spin–orbit coupling isn't set up here for magnets. The change that the coupling makes in r²SCAN would leave a gap of 2.93 eV, but what it does to this partly filled shell there needn't hold in HSE06."]}, "run_times": {"this_property": ["HSE06 single point with band energies, 2 runs (30 atoms, 30 k-points, bands at 6 k-points, spin-polarised): 6.5 to 7.3 min each on 16 vCPUs (AMD EPYC).", "PBEsol+U single point, 2 runs (30 atoms, 12 k-points, spin-polarised): 8 to 9 s each on 4 vCPUs (AMD EPYC).", "PBEsol+U search for the lowest filling of the orbitals (30 atoms, 12 k-points, spin-polarised, light settings): 7 s on 4 vCPUs (AMD EPYC).", "Together these used 3.7 vCPU-hours."]}}